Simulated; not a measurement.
{"formula": "Cs2MgSn3Se8", "space_group": "P2_12_12_1", "property": "Mössbauer parameters", "of": {"nucleus": "119Sn"}, "method": {"name": "r²SCAN+rVV10", "program": "dft", "known_error": "In our tests its isomer shifts missed 27 measured ones by 0.12 mm/s on average, and its splittings were typically a quarter off, and too large for tin(II)."}, "notes": ["The parameters are for atoms at rest. Velocities are for the γ ray of 23.87 keV. The splitting has the sign of eQVzz, for the excited level's tabulated quadrupole moment Q of −132 mb (Stone, IAEA, INDC(NDS)-0833, 2021). A site's number counts its element's sites in the structure's order.", "The isomer shift is against CaSnO₃ or SnO₂, from the density at the nucleus by a straight line that is fitted to the measured shifts of 27 sites. How well it ranks similar crystals hasn't been tested.", "Spin–orbit coupling is left out, which can move the gradients at and beside Sn. In our tests it moved some heavy elements' by next to nothing, and Bi's in Bi₂Se₃ by over half.", "Where the asymmetry is near 1, the signs and Vzz's axis say little.", "The remaining notes are on the crystal's structure and ground state.", "The gap in r²SCAN+rVV10 is typically 20 to 30% too narrow, by our tests."], "structure": {"cell": {"a": 7.93, "b": 12.675, "c": 18.502}, "sites": [["Cs", "4a", 0.2426, 0.1835, 0.1545], ["Cs", "4a", 0.2483, 0.8753, 0.0524], ["Mg", "4a", 0.0171, 0.998, 0.3459], ["Sn", "4a", 0.0043, 0.4822, 0.6525], ["Sn", "4a", 0.232, 0.4289, 0.9848], ["Sn", "4a", 0.2392, 0.4443, 0.3209], ["Se", "4a", 0.0104, 0.1166, 0.9529], ["Se", "4a", 0.0144, 0.1114, 0.739], ["Se", "4a", 0.0268, 0.8791, 0.2329], ["Se", "4a", 0.035, 0.8737, 0.4564], ["Se", "4a", 0.2338, 0.6254, 0.1571], ["Se", "4a", 0.2379, 0.6258, 0.9519], ["Se", "4a", 0.2466, 0.8637, 0.85], ["Se", "4a", 0.2483, 0.6416, 0.3548]], "relaxed_in": "r²SCAN+rVV10", "starting_structure": "a measured one from the Crystallography Open Database"}, "values": {"sites": {"Sn1": {"isomer_shift_mm_per_s": 1.54, "quadrupole_splitting_mm_per_s": 0.78, "Vzz_1e21_V_per_m2": -8.48, "asymmetry": 0.82, "Vzz_axis": "along a"}, "Sn2": {"isomer_shift_mm_per_s": 1.59, "quadrupole_splitting_mm_per_s": 0.67, "Vzz_1e21_V_per_m2": -7.81, "asymmetry": 0.44, "Vzz_axis": "towards a neighbouring Se"}, "Sn3": {"isomer_shift_mm_per_s": 1.58, "quadrupole_splitting_mm_per_s": 0.9, "Vzz_1e21_V_per_m2": -9.71, "asymmetry": 0.85, "Vzz_axis": "towards a neighbouring Se"}}, "mean_isomer_shift_mm_per_s": 1.57}, "ground_state": {"method": "r²SCAN+rVV10", "program": "dft", "energy_above_hull_meV_per_atom": 0, "magnetic_order": "none"}, "notes_on_the_results": {"notes": ["By Löwdin's projections, Sn1's valence shell holds 1.24 s and 2.09 p electrons, of which the p orbital along the axis of Vzz holds 0.72 electrons, and the two across it 0.68 each on average; Sn2's valence shell holds 1.25 s and 2.08 p electrons, of which the p orbital along the axis of Vzz holds 0.72 electrons, and the two across it 0.68 each on average; Sn3's valence shell holds 1.25 s and 2.06 p electrons, of which the p orbital along the axis of Vzz holds 0.72 electrons, and the two across it 0.67 each on average. These counts move charge from anions to cations, so they compare only between sites with like neighbours, and to about 0.03 electron. In our tests an imbalance of under 0.2 electron followed the gradient poorly. In a few test crystals an s electron was worth about +3.6 mm/s of shift, and a p electron −0.4."]}, "run_times": {"this_property": ["r²SCAN+rVV10 single point with electric field gradients (56 atoms, 24 k-points): 2.3 min on 16 vCPUs (Intel Xeon).", "r²SCAN+rVV10 single point (56 atoms, 24 k-points): 4.2 min on 16 vCPUs (Intel Xeon).", "Together these used 1.7 vCPU-hours."]}}